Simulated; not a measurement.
{"formula": "Hf4C3", "space_group": "R-3m", "property": "orbital make-up of the electronic states", "method": {"name": "r²SCAN, with Löwdin's projections of the states", "program": "our DFT code", "known_error": "In our tests on 61 crystals, our DFT code and VASP agreed within 0.05 eV on a centre and 1 point on a share nine times in ten, but another choice of orbitals often changes a share by 10 to 60% of itself, and typically moves a centre by 0.1 eV, or by 0.3 for an early metal's d and 0.7 for a metal's p."}, "notes": ["Our DFT code projects the states on free atoms' orbitals, made orthogonal by Löwdin's method, and our own script averages over energy, so counts and shares are approximate.", "A shell's centre is the mean energy of the middle 80% of its filled states, over all its element's atoms, and its marks are the means around their 10% and 90% points. Its count includes its share of the bonds, so a formally empty shell has one too.", "Energies are from the Fermi level, and states are counted down to −17 eV. A shell may have gaps between its marks, so its centre is a mean and needn't be a level. Weight in a distant band can pull a mark far out, and the centre too.", "Densities of states are of both spins, and are converged to about 5%, except beside narrow peaks and in dips. Those at the Fermi level are averaged over about 0.1 eV, so beside a steep edge they take in its tail.", "The rest of the states lies in shells that aren't named, such as most elements' outer s, or in no orbital, as between the atoms. Most metals' empty p shells aren't projected on, so their neighbours' counts and shares take in part of that weight.", "These states are calculated without spin–orbit coupling, which would split Hf 5d."], "structure": {"cell": {"a": 3.29, "c": 31.862}, "sites": [["Hf", "6c", 0, 0, 0.1226], ["Hf", "6c", 0, 0, 0.2926], ["C", "3a", 0, 0, 0], ["C", "6c", 0, 0, 0.4189]], "relaxed_in": "r²SCAN", "starting_structure": "a calculated one from the Open Quantum Materials Database"}, "values": {"filled_shells": {"Hf 5d": {"electrons_per_atom": 2.8, "centre_eV": null, "lower_mark_eV": null, "upper_mark_eV": -0.6}, "C 2p": {"electrons_per_atom": 3.4, "centre_eV": -3.21, "lower_mark_eV": -5.1, "upper_mark_eV": -1.7}}, "states_at_the_fermi_level_per_eV_per_atom": 0.37, "mean_states_per_eV_per_atom_in_ranges_from_the_fermi_level": {"−1.5 to 0 eV": 0.4, "−0.3 to 0 eV": 0.28, "0 to 0.3 eV": 0.47, "0 to 1.5 eV": 0.3}, "shares_at_the_fermi_level_percent": {"Hf 5d": 77, "C 2p": 11, "the rest": 12}, "states_at_the_fermi_level_per_eV_per_atom_of_its_element": {"Hf 5d": 0.5, "C 2p": 0.092}}, "ground_state": {"method": "r²SCAN", "program": "our DFT code", "energy_above_hull_meV_per_atom": 36, "magnetic_order": "none"}, "notes_on_the_results": {"notes": ["Part of Hf 5d lies far down, among the s bands, which pull its lower mark down to −9.0 eV, and can pull its centre too, which comes out at −3.12 eV, so neither is given as a value.", "Within 1.5 eV of the Fermi level the density of states, per eV and atom and averaged over about 0.1 eV, is highest (0.59) at −1.15 eV. It stays above half of that from −1.38 to −0.28 eV. Within 1.5 eV of the Fermi level it is lowest (0.17) at +0.65 eV."]}, "run_times": {"this_property": ["Our DFT code, r²SCAN single point with density of states (7 atoms, 12×12×12 k-mesh, 23×23×23 k-mesh for the density of states): 52 s on 16 vCPUs (Intel Xeon)."]}}